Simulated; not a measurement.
{"series": "one dangling bond's passivants (at H98, a dangling bond on Ge, backed by two Ge and one O) in a stack of SiO₂ on Ge(001), by the passivant", "what_changes": "the passivant", "about": "These values are gathered from the members' own records, and the series may have further members that aren't given here. A pair of members is compared in the methods that have both. The methods disagree on it if two put it in opposite orders, each by more than any stated margin, and it's otherwise too close to tell if one is within that margin. Signs are counted likewise. A percentage is null where the mean size is within the margin. Agreement between methods doesn't show that they're right.", "quantities": [{"quantity": "the binding energy against the free atoms or radicals, in eV, with the Fermi level at mid-gap in Ge", "methods_and_checks": ["Plane-wave PAW DFT, with waves that fade out about a cutoff of 510 eV and end at 561, the one k-point (¼, ¼, ¼) and 0.01 eV of Gaussian smearing. The meta-GGA r²SCAN and the screened hybrid HSE06 each relaxed all the atoms, at a fixed lattice. The learned potential PET-MAD proposed the forms. Each defect is in its lowest held charge, and a group such as OH is whole unless a note says otherwise. A layer's band edges are calculated apart, in the same functional on a k-mesh, and lined up by the potential at its inner atoms. They are the bulk material's, and lack a thin layer's confinement, though a monolayer's are those of the lone sheet. A crystal's have r²SCAN's shift from spin–orbit coupling, which nothing else has, and a glass's lie in the tails of its bands. Against 10 measured activation energies of H₂'s reaction with dangling bonds and of the H's loss, with zero-point terms, HSE06 was 0.35 eV off on average (16% of their size). That missed our marks, but beat predicting no change between like cases. The others' mean misses were: HISS 0.36 eV (17%), r²SCAN 0.39 eV (18%). At the Si and Ge of a channel, its barriers counted from H₂ in the gas were on average 0.33 eV too low (21%), and its energies to free an H atom 0.48 eV too high (18%). Some of the measured barriers count from H₂ dissolved in the oxide, which could move that first error by 0.1 eV (6%) either way. Those are all in Si, SiGe, SiC or SiO₂, and no other material's, passivant's or step's energy was checked. r²SCAN's anharmonic X–H stretches were on average 2.6% from 12 measured ones, some of them on free surfaces. That failed our check, as it did no better between like cases than predicting no change. Against 10 measured levels of dangling bonds at Si and SiC under SiO₂, HSE06 was 0.58 eV off on average (28% of the gap). That failed our check, as it did no better between like cases than predicting no change. On Si its +1/0 levels were on average 0.31 eV too low (28%), and its 0/−1 levels 0.13 eV too high (12%). On SiC those of a C adatom over a second-layer C, which may not be the measured centre, were 2.01 eV too high (62%). Against 46 measured levels of main-group defects in bulk crystals, placed in the middle of such stacks' channels, HSE06 gave a value for 43, and was 0.13 eV off on average (7% of the gap). That missed our marks, but beat predicting no change between like cases. Against 24 measured levels of transition metals placed likewise, HSE06 was 0.18 eV off on average (13% of the gap). That passed our check. Against 9 measured levels in insulators, which are less surely assigned, HSE06 gave a value for 7, and was 0.54 eV off on average (8% of the insulator's calculated gap), mostly too low. That missed our marks, but beat predicting no change between like cases. Against 36 measured valence offsets at insulators, HSE06 was 0.73 eV off on average (36% of their size), mostly too low. That missed our marks, but beat predicting no change between like cases. HSE06's isotropic hyperfine couplings were a median of 22% from 9 measured ones. That missed our marks, but beat predicting no change between like cases."], "members": [{"member": "Cl", "note": "At mid-gap HSE06 has the charge −1 when bare, and 0 with the passivant. The stack was built round an H atom at this site, so a larger passivant may have less room than one that was there as the insulator grew.", "HSE06": 2.4, "HISS": 2.62, "r²SCAN": 2.52}, {"member": "F", "note": "At mid-gap HSE06 has the charge −1 when bare, and 0 with the passivant. The stack was built round an H atom at this site, so a larger passivant may have less room than one that was there as the insulator grew.", "HSE06": 4.57, "HISS": 4.86, "r²SCAN": 4.73}, {"member": "H", "note": "At mid-gap HSE06 has the charge −1 when bare, and 0 with the passivant.", "HSE06": 2.83, "HISS": 3.09, "r²SCAN": 2.84}, {"member": "OH", "note": "At mid-gap HSE06 has the charge −1 when bare, and 0 with the passivant. The stack was built round an H atom at this site, so a larger passivant may have less room than one that was there as the insulator grew.", "HSE06": 3.59, "HISS": 3.86, "r²SCAN": 3.68}], "agreement": {"margin": 0.05, "all methods": {"on_each_member's_sign": {"agree": 4, "disagree": 0}, "on_each_pair's_order": {"agree": 6, "disagree": 0}}, "HISS against HSE06": {"on_each_member's_sign": {"agree": 4, "disagree": 0}, "on_each_pair's_order": {"agree": 6, "disagree": 0}, "mean_difference": 0.26, "mean_absolute_difference_as_percent_of_the_mean_size": 7.8, "mean_absolute_difference_in_changes_between_members_as_percent_of_their_mean_size": 3.0}, "r²SCAN against HSE06": {"on_each_member's_sign": {"agree": 4, "disagree": 0}, "on_each_pair's_order": {"agree": 6, "disagree": 0}, "mean_difference": 0.095, "mean_absolute_difference_as_percent_of_the_mean_size": 2.8, "mean_absolute_difference_in_changes_between_members_as_percent_of_their_mean_size": 6.6}}}, {"quantity": "the energy that passivation takes up, in eV, with atoms exchanged with their elements and the Fermi level at mid-gap in Ge", "methods_and_checks": ["Plane-wave PAW DFT, with waves that fade out about a cutoff of 510 eV and end at 561, the one k-point (¼, ¼, ¼) and 0.01 eV of Gaussian smearing. The meta-GGA r²SCAN and the screened hybrid HSE06 each relaxed all the atoms, at a fixed lattice. The learned potential PET-MAD proposed the forms. Each defect is in its lowest held charge, and a group such as OH is whole unless a note says otherwise. A layer's band edges are calculated apart, in the same functional on a k-mesh, and lined up by the potential at its inner atoms. They are the bulk material's, and lack a thin layer's confinement, though a monolayer's are those of the lone sheet. A crystal's have r²SCAN's shift from spin–orbit coupling, which nothing else has, and a glass's lie in the tails of its bands. Against 10 measured activation energies of H₂'s reaction with dangling bonds and of the H's loss, with zero-point terms, HSE06 was 0.35 eV off on average (16% of their size). That missed our marks, but beat predicting no change between like cases. The others' mean misses were: HISS 0.36 eV (17%), r²SCAN 0.39 eV (18%). At the Si and Ge of a channel, its barriers counted from H₂ in the gas were on average 0.33 eV too low (21%), and its energies to free an H atom 0.48 eV too high (18%). Some of the measured barriers count from H₂ dissolved in the oxide, which could move that first error by 0.1 eV (6%) either way. Those are all in Si, SiGe, SiC or SiO₂, and no other material's, passivant's or step's energy was checked. r²SCAN's anharmonic X–H stretches were on average 2.6% from 12 measured ones, some of them on free surfaces. That failed our check, as it did no better between like cases than predicting no change. Against 10 measured levels of dangling bonds at Si and SiC under SiO₂, HSE06 was 0.58 eV off on average (28% of the gap). That failed our check, as it did no better between like cases than predicting no change. On Si its +1/0 levels were on average 0.31 eV too low (28%), and its 0/−1 levels 0.13 eV too high (12%). On SiC those of a C adatom over a second-layer C, which may not be the measured centre, were 2.01 eV too high (62%). Against 46 measured levels of main-group defects in bulk crystals, placed in the middle of such stacks' channels, HSE06 gave a value for 43, and was 0.13 eV off on average (7% of the gap). That missed our marks, but beat predicting no change between like cases. Against 24 measured levels of transition metals placed likewise, HSE06 was 0.18 eV off on average (13% of the gap). That passed our check. Against 9 measured levels in insulators, which are less surely assigned, HSE06 gave a value for 7, and was 0.54 eV off on average (8% of the insulator's calculated gap), mostly too low. That missed our marks, but beat predicting no change between like cases. Against 36 measured valence offsets at insulators, HSE06 was 0.73 eV off on average (36% of their size), mostly too low. That missed our marks, but beat predicting no change between like cases. HSE06's isotropic hyperfine couplings were a median of 22% from 9 measured ones. That missed our marks, but beat predicting no change between like cases."], "members": [{"member": "Cl", "note": "At mid-gap HSE06 has the charge −1 when bare, and 0 with the passivant. The stack was built round an H atom at this site, so a larger passivant may have less room than one that was there as the insulator grew.", "HSE06": -1.09, "HISS": -1.41, "r²SCAN": -1.23}, {"member": "F", "note": "At mid-gap HSE06 has the charge −1 when bare, and 0 with the passivant. The stack was built round an H atom at this site, so a larger passivant may have less room than one that was there as the insulator grew.", "HSE06": -3.79, "HISS": -4.21, "r²SCAN": -3.87}, {"member": "H", "note": "At mid-gap HSE06 has the charge −1 when bare, and 0 with the passivant.", "HSE06": -0.57, "HISS": -0.83, "r²SCAN": -0.5}, {"member": "OH", "note": "At mid-gap HSE06 has the charge −1 when bare, and 0 with the passivant. The stack was built round an H atom at this site, so a larger passivant may have less room than one that was there as the insulator grew.", "HSE06": -3.2, "HISS": -3.63, "r²SCAN": -3.23}, {"member": "P in place of the Ge", "note": "At mid-gap HSE06 has the charge −1 when bare, and 0 with the passivant.", "HSE06": -0.5, "HISS": -0.69, "r²SCAN": -0.41}], "agreement": {"margin": 0.05, "all methods": {"on_each_member's_sign": {"agree": 5, "disagree": 0}, "on_each_pair's_order": {"agree": 10, "disagree": 0}}, "HISS against HSE06": {"on_each_member's_sign": {"agree": 5, "disagree": 0}, "on_each_pair's_order": {"agree": 10, "disagree": 0}, "mean_difference": -0.324, "mean_absolute_difference_as_percent_of_the_mean_size": 17.7, "mean_absolute_difference_in_changes_between_members_as_percent_of_their_mean_size": 6.9}, "r²SCAN against HSE06": {"on_each_member's_sign": {"agree": 5, "disagree": 0}, "on_each_pair's_order": {"agree": 10, "disagree": 0}, "mean_difference": -0.018, "mean_absolute_difference_as_percent_of_the_mean_size": 4.5, "mean_absolute_difference_in_changes_between_members_as_percent_of_their_mean_size": 6.6}}}]}